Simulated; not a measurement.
{"formula": "Ag2AlBSe4", "space_group": "I-4", "property": "surface energy and band edges", "of": {"face": "(1 0 2)", "terminations": ["2 Se, with Ag2AlBSe at 0.17 Å beneath it as cut", "Se, with Ag2AlBSe at 0.30 Å beneath it as cut"]}, "method": {"name": "r²SCAN on a slab, with HSE06 for the band edges that are marked so", "program": "dft", "known_error": "In our tests on ten faces, ionisation energies were on average 0.4 eV off in HSE06 and 0.8 in r²SCAN, and up to 1.1 and 1.7 too low (MgO), and seven faces' affinities 0.3 and 0.4 eV off on average, and up to 0.9 and 1.2; the surface energy is untested."}, "notes": ["The band edges are the crystal's own, and leave out the face's states in the gap, which either side may hold.", "The cut breaks 4.4 Ag–Se (2.62 to 2.70 Å), 2.2 Al–Se (2.40 Å) and 2.2 B–Se (2.08 Å) bonds per nm², for the two new faces together.", "The slab's two sides differ, so its energy and stress are their means, and any pair of numbers is in the order of the terminations.", "The slab is bare and stoichiometric. A learned potential (PET-OMat) chose its cut and starting positions, from which r²SCAN relaxed it, with its middle held. A reconstruction may have been missed.", "The remaining notes are on the crystal's structure and ground state.", "r²SCAN puts Cu's and Ag's filled d levels too high, so such a compound's gap is typically 0.6 to 1.1 eV too narrow, and can close."], "caution": "Some of these results are doubtful; see the notes after them.", "structure": {"cell": {"a": 5.87, "c": 10.145}, "sites": [["Ag", "2a", 0, 0, 0], ["Ag", "2c", 0, 0.5, 0.25], ["Al", "2b", 0, 0, 0.5], ["B", "2d", 0, 0.5, 0.75], ["Se", "8g", 0.191, 0.2773, 0.635]], "relaxed_in": "r²SCAN", "starting_structure": "a calculated one from the Alexandria database", "slab": {"atoms": 72, "thickness_A": 17.3, "surface_cell": {"a": 5.87, "b": 15.52, "gamma": 90.0}}}, "values": {"mean_surface_energy_J_per_m2": 0.36, "ionisation_energy_eV": [5.82, 5.78], "electron_affinity_eV": [4.02, 3.98], "ionisation_energy_hse06_eV": [6.2, 6.16], "electron_affinity_hse06_eV": [3.84, 3.8], "filled_surface_states_above_valence_top_eV": 0.35, "empty_surface_states_below_conduction_bottom_eV": 0.16, "mean_tensile_surface_stress_averaged_over_directions_N_per_m": 0.3, "outer_atoms_move_out_from_slab_middle_A": [{"Se": 0.16}, {"Se": 0.46}]}, "ground_state": {"method": "r²SCAN", "program": "dft", "energy_above_hull_meV_per_atom": 37, "magnetic_order": "none"}, "notes_on_the_results": {"notes": ["Relaxing moves Al atoms by up to 1.1 Å, so the values are of a face that has rearranged, and may no longer end as it was cut."]}, "run_times": {"this_property": ["The learned potential PET-OMat, first guess at the structure, which DFT may not use (8 atoms): 7 s on 4 vCPUs (Intel Xeon).", "The learned potential PET-OMat, screening and relaxations of candidate slabs, 3 runs (at most 128 atoms): from 93 s (1 face) to 9.1 min (14 faces) on 16 vCPUs (AMD EPYC), summing to 13 min.", "r²SCAN single point, 10 runs (cell with vacuum): from 17 s (48 atoms, 3 k-points) to 84 s (72 atoms, 8 k-points) on 16 vCPUs (AMD EPYC), summing to 7.0 min.", "r²SCAN single point, 5 runs: from 20 s (8 atoms, 96 k-points) to 37 s (24 atoms, 6 k-points, cell with vacuum) on 4 vCPUs (AMD EPYC), summing to 2.4 min.", "r²SCAN relaxation in a fixed cell, 6 runs (cell with vacuum): from 26 s (24 atoms, 9 k-points, 5 steps) to 2.1 min (72 atoms, 6 k-points, 7 steps) on 16 vCPUs (AMD EPYC), summing to 6.0 min.", "r²SCAN single point with band energies, 3 runs (cell with vacuum): from 77 s (32 atoms, 16 k-points, bands at 29 k-points) to 3.4 min (72 atoms, 8 k-points, bands at 22 k-points) on 16 vCPUs (AMD EPYC), summing to 6.1 min.", "r²SCAN single point with band energies (8 atoms, 4×4×4 k-mesh, bands at 1 k-point): 12 s on 4 vCPUs (AMD EPYC).", "HSE06 single point with band energies (8 atoms, 4×4×4 k-mesh, bands at 1 k-point): 25 s on 16 vCPUs (AMD EPYC).", "HSE06 single point, 3 runs (cell with vacuum): from 5.0 min (24 atoms, 6 k-points) to 18 min (48 atoms, 3 k-points) on 16 vCPUs (AMD EPYC), summing to 31 min.", "Together these used 17 vCPU-hours.", "These runs were for 3 cuts of its faces together."]}}